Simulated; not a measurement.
{"formula": "Cu4InGe", "space_group": "F-43m", "property": "optical response and colour of a metal", "method": {"name": "r²SCAN", "program": "dft", "known_error": "In our tests on 21 metals, its reflectance near 633 nm missed the measured one by 4 percentage points in the median, but by 19 to 28 in copper, TiN and AuAl₂, and in an earlier test by 38 in VN."}, "notes": ["The spectrum is that of independent particles, without local fields or spin–orbit coupling. The free electrons' damping isn't calculated, but taken as 0.1 eV. The transitions between bands are smeared by 0.1 eV, and their lifetimes, which would smooth peaks and dips, are left out.", "A reflectance is a flat surface's at normal incidence, and the colour is that of its mirror reflection in daylight. They and ε are means over polarisations. The film is free-standing and has that mean ε, and the sunlight is AM1.5G. The sphere is far smaller than the wavelength, and a value for a range is a mean over photon energy. The dip is the lowest clear local minimum from 390 to 750 nm, and its place is only rough.", "r²SCAN puts the filled d bands of Cu too high, so any transitions from them begin too low, in a true metal by some tenths of an eV.", "The lowest plasmon is taken as the first energy at which ε₁ rises through zero with an ε₂ under 2, or under 5 if that zero is sharp. The strongest peak of energy loss can lie far higher. Over 8 eV ε₁ often grazes zero, so the plasmon can be many eV wide, and another zero could have counted. Its energy hasn't been tested against measurement."], "values": {"unscreened_plasma_energy_of_free_electrons_eV": 6.24, "lowest_plasmon_eV": 13.9, "interband_onset_eV": null, "reflectance_percent": {"450 nm": 71, "550 nm": 67, "633 nm": 73, "650 nm": 73}, "permittivity_at_633_nm": {"ε1": -18, "ε2": 24}, "dip_in_reflectance": {"wavelength_nm": 520, "reflectance_percent": 65}, "interband_ε2": {"0.5 eV": 132, "0.75 eV": 126, "1 eV": 47, "1.25 eV": 33, "1.5 eV": 25, "2 eV": 22, "3 eV": 10, "5 eV": 6.9}, "plasmonic_quality_−ε1/ε2_at_633_nm": 0.75, "colour_CIELAB": {"L*": 86, "a*": 4, "b*": -1, "C*": 4}, "sunlight_absorbed_by_an_opaque_piece_percent": 26, "daylight_through_a_10_nm_film_percent": 19, "absorption_of_a_small_sphere_in_water_um2_per_um3": {"400 to 700 nm": 12, "700 to 1350 nm": 3.0}, "mean_interband_ε2_from_800_to_2500_nm": 72}, "structure": {"cell": {"a": 6.984}, "sites": [["Cu", "16e", 0.625, 0.625, 0.625], ["In", "4a", 0, 0, 0], ["Ge", "4c", 0.25, 0.25, 0.25]], "relaxed_in": "r²SCAN", "starting_structure": "a calculated one from the Alexandria database"}, "ground_state": {"method": "r²SCAN", "program": "dft", "energy_above_hull_meV_per_atom": 115, "magnetic_order": "none"}, "notes_on_the_results": {"notes": ["With the transitions between bands, the lowest plasmon lies at 13.90 eV, where the mean ε₁ rises through zero and ε₂, with the free electrons' part, is 0.73.", "Up to 8 eV, the mean ε₂ of the transitions between bands has a local peak of 166 at 0.6 eV. It is already over 1 at 0.3 eV, the lowest energy that is looked at, so no onset is given. A clear window, in which it stays under 1 just above the plasmon, is looked for only where the plasmon lies under 5 eV.", "The absorption of a small sphere of it in water has no strong, clear peak between 0.5 and 5 eV, but rises to 75 μm² per μm³ by 5 eV. The sphere's plasmon needs ε₁ near −3.5 and a small ε₂."]}, "run_times": {"this_property": ["r²SCAN single point with independent-particle optics (6 atoms, 9×9×9 k-mesh, 79 bands, k·p interpolation between the k-points): 40 s on 4 vCPUs (Intel Xeon)."]}}